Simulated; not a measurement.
{"formula": "ScAl2CON", "space_group": "R-3m", "property": "electric field gradients and quadrupole couplings", "method": {"name": "r²SCAN", "program": "dft", "known_error": "In our tests on 74 crystals, 83 quadrupole couplings of various elements lay typically 10% from the measured ones, and within 25% four times in five, though small ones can be far off."}, "notes": ["The gradients are for atoms at rest. Vzz is the tensor's principal value of largest size. A coupling is the size of eQVzz/h, for the isotope's tabulated quadrupole moment Q (Stone, IAEA, INDC(NDS)-0833, 2021). A site's number counts its element's sites in the structure's order."], "caution": "The crystal's structure or ground state is in some doubt; see the notes after the results.", "values": {"sites": {"Sc1": {"Vzz_1e21_V_per_m2": 4.02, "asymmetry": 0.0, "isotope": "45Sc", "quadrupole_coupling_size_MHz": 21.4, "highest_NQR_line_MHz": 4.58}, "Sc2": {"Vzz_1e21_V_per_m2": -0.38, "asymmetry": 0.0, "isotope": "45Sc", "quadrupole_coupling_size_MHz": 2.01, "highest_NQR_line_MHz": 0.43}, "Al1": {"Vzz_1e21_V_per_m2": 0.87, "asymmetry": 0.0, "Vzz_axis": "along c (towards a neighbouring N)", "isotope": "27Al", "quadrupole_coupling_size_MHz": 3.1, "highest_NQR_line_MHz": 0.93}, "Al2": {"Vzz_1e21_V_per_m2": 2.9, "asymmetry": 0.0, "Vzz_axis": "along c (towards a neighbouring O)", "isotope": "27Al", "quadrupole_coupling_size_MHz": 10.3, "highest_NQR_line_MHz": 3.08}, "C": {"Vzz_1e21_V_per_m2": 0.53, "asymmetry": 0.0}, "O": {"Vzz_1e21_V_per_m2": 1.13, "asymmetry": 0.0, "isotope": "17O", "quadrupole_coupling_size_MHz": 0.699, "highest_NQR_line_MHz": 0.21}, "N": {"Vzz_1e21_V_per_m2": -0.82, "asymmetry": 0.0, "isotope": "14N", "quadrupole_coupling_size_MHz": 0.404, "highest_NQR_line_MHz": 0.303}}}, "structure": {"cell": {"a": 3.226, "c": 44.404}, "sites": [["Sc", "3a", 0, 0, 0], ["Sc", "3b", 0, 0, 0.5], ["Al", "6c", 0, 0, 0.1172], ["Al", "6c", 0, 0, 0.2686], ["C", "6c", 0, 0, 0.1996], ["O", "6c", 0, 0, 0.3104], ["N", "6c", 0, 0, 0.0734]], "relaxed_in": "r²SCAN", "starting_structure": "a calculated one from the Materials Cloud three-dimensional crystals database, as copied in the data set Massive Atomic Diversity"}, "ground_state": {"method": "r²SCAN", "program": "dft", "energy_above_hull_meV_per_atom": 24, "magnetic_order": "none"}, "notes_on_the_results": {"notes": ["By Löwdin's projections, Al1's p orbital along the axis of Vzz holds 0.52 electrons, and the two across it 0.55 each on average; Al2's p orbital along the axis of Vzz holds 0.41 electrons, and the two across it 0.46 each on average. These counts move charge from anions to cations, so they compare only between sites with like neighbours, and to about 0.03 electron. So small an imbalance says little about the gradient.", "The remaining notes are on the crystal's structure and ground state.", "In r²SCAN, a gap as narrow as this crystal's is often half the real one, or less."]}, "run_times": {"this_property": ["r²SCAN single point with electric field gradients (12 atoms, 361 k-points): 5 s on 4 vCPUs (AMD EPYC).", "r²SCAN single point (12 atoms, 361 k-points): 6 s on 4 vCPUs (AMD EPYC).", "Together these used 44 vCPU-seconds."]}}